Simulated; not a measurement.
{"formula": "VO(PO4)", "space_group": "P4/n", "property": "lattice thermal conductivity", "of": {"temperature_K": 600}, "method": {"name": "the phonons' Boltzmann equation with three-phonon, four-phonon and isotope scattering, and wave-like tunnelling between branches, on forces from r²SCAN+rVV10", "program": "The DFT code, phono3py 4.13 and FourPhonon 1.3, with our own scripts for the force constants", "known_error": "In our test of r²SCAN+rVV10 near 300 K on 14 crystals of layers or chains, and none of molecules, it was typically a factor of 1.4 from the measured value, and mostly too high."}, "notes": ["The crystal is taken as perfectly ordered, and any mixing of its elements on one kind of site, as in a solid solution, would usually lower the conductivity, and greatly if their masses differ widely.", "The conductivity is a mean over directions, for the perfect lattice as it is at 0 K, whether or not that survives to this temperature.", "The force constants were fitted to the forces in 100 randomly displaced supercells, with Born charges found by perturbation theory with r²SCAN.", "Across weak bonds the value is the least sure: in three layered crystals, other random supercells moved it by 11 to 24%, and the ratio of the best direction to the worst by up to 37%.", "The strongest bonds set the cubic forces' share, which says little of a loosely held atom.", "The carriers' medians are weighted by the heat that each mode carries, and that of the free path needn't be the product of the other two. These medians follow whichever modes still carry the heat, so more scattering can raise them.", "The carriers' speed along a direction is only its part that way, and the figures that name no direction are of the mean.", "Branches are counted from the lowest at each wavevector.", "The phonons' mesh has 539 wavevectors, and a listed mode's share of the heat is that of all its equivalent wavevectors together. The modes nearest Γ also stand for the longer waves that the mesh misses, so their shares, and those of the lowest frequencies, depend on the mesh.", "Tunnelling between branches is in the conductivity, and is left out of the shares of the heat and of the medians.", "The grains' walls are taken to scatter every phonon. The values by axis within one grain have the bulk crystal's tunnelling.", "An element's sites are numbered in the order in which the structure lists them.", "Wavevectors q are in the reciprocal axes of the conventional cell.", "The remaining notes are on the crystal's structure and ground state.", "In our tests on thirteen oxides of pentavalent V, the gap in r²SCAN was from 13% narrower than the measured one to 30% wider, and more often wider."], "structure": {"origin_choice": 2, "cell": {"a": 6.006, "c": 4.243}, "sites": [["V", "2c", 0.25, 0.25, 0.2957], ["P", "2a", 0.25, 0.75, 0], ["O", "2c", 0.25, 0.25, 0.667], ["O", "8g", 0.05, 0.6961, 0.7903]], "relaxed_in": "r²SCAN+rVV10", "starting_structure": "a calculated one from the Materials Project"}, "values": {"conductivity_W_per_m_K": 5.0, "conductivity_by_axis_W_per_m_K": {"a": 6.5, "b": 6.5, "c": 2.0}, "isotopically_pure_conductivity_W_per_m_K": 5.0, "conductivity_in_100_nm_grains_W_per_m_K": 4.0, "conductivity_by_axis_within_one_100_nm_grain_W_per_m_K": {"a": 5.3, "b": 5.3, "c": 1.6}, "frequency_below_which_heat_is_carried_in_100_nm_grains_cm-1": {"50%": 99, "90%": 425}, "percent_of_heat_by_the_lowest_three_branches_in_100_nm_grains": 59, "lattice_thermal_diffusivity_mm2_per_s": 1.5, "isochoric_heat_capacity_MJ_per_m3_K": 3.25, "heat_carriers": {"median_free_path_nm": 13, "median_speed_km_per_s": 3.4, "median_lifetime_ps": 4.1, "percent_of_heat_capacity_that_carries_half_the_heat": 1.2}, "heat_carriers_along_the_best_direction": {"median_speed_km_per_s": 2.9, "median_lifetime_ps": 3.6, "percent_of_heat_capacity_that_carries_half_the_heat": 0.81}, "heat_carriers_along_the_worst_direction": {"median_speed_km_per_s": 1.9, "median_lifetime_ps": 5.6, "percent_of_heat_capacity_that_carries_half_the_heat": 0.34}, "frequency_below_which_heat_is_carried_cm-1": {"50%": 82, "90%": 396}, "percent_of_heat_by_frequency_cm-1": {"0 to 100": 60, "100 to 200": 17, "200 to 300": 6, "300 to 400": 8, "400 to 500": 4, "500 to 600": 2, "over 600": 3}, "percent_of_heat_by_branch": {"1": 20, "2": 28, "3": 20, "4": 2, "5": 3, "6": 3, "7 to 42": 25}, "modes_that_carry_the_most_heat": [{"branch": 2, "at": "q = (1/7, 0, 0)", "equivalent_wavevectors": 4, "frequency_cm-1": 37, "speed_km_per_s": 4.8, "lifetime_ps": 33, "percent_of_heat": 6.7}, {"branch": 2, "at": "q = (1/7, 0, 1/11)", "equivalent_wavevectors": 8, "frequency_cm-1": 45, "speed_km_per_s": 4.4, "lifetime_ps": 17, "percent_of_heat": 4.8}, {"branch": 3, "at": "q = (1/7, 0, 0)", "equivalent_wavevectors": 4, "frequency_cm-1": 60, "speed_km_per_s": 7.0, "lifetime_ps": 9.2, "percent_of_heat": 3.9}, {"branch": 3, "at": "q = (1/7, 0, 1/11)", "equivalent_wavevectors": 8, "frequency_cm-1": 66, "speed_km_per_s": 6.2, "lifetime_ps": 5.9, "percent_of_heat": 3.2}, {"branch": 1, "at": "q = (1/7, 0, 0)", "equivalent_wavevectors": 4, "frequency_cm-1": 27, "speed_km_per_s": 3.5, "lifetime_ps": 23, "percent_of_heat": 2.5}, {"branch": 2, "at": "q = (1/7, 1/7, 1/11)", "equivalent_wavevectors": 8, "frequency_cm-1": 61, "speed_km_per_s": 4.5, "lifetime_ps": 8.3, "percent_of_heat": 2.2}, {"branch": 1, "at": "q = (1/7, 0, 1/11)", "equivalent_wavevectors": 8, "frequency_cm-1": 34, "speed_km_per_s": 3.2, "lifetime_ps": 12, "percent_of_heat": 1.8}, {"branch": 2, "at": "q = (1/7, 1/7, 0)", "equivalent_wavevectors": 4, "frequency_cm-1": 56, "speed_km_per_s": 4.9, "lifetime_ps": 10, "percent_of_heat": 1.8}], "heat_capacity_weighted_anharmonic_linewidth_percent_of_frequency": 3.0, "cubic_forces_at_classical_thermal_displacements_percent_of_harmonic": 19, "four_phonon_percent_of_heat_carrying_phonons_scattering": 15, "tunnelling_percent_of_conductivity": 11}, "ground_state": {"method": "r²SCAN+rVV10", "program": "dft", "energy_above_hull_meV_per_atom": 0, "magnetic_order": "none"}, "notes_on_the_results": {"notes": ["The conductivity would be 19% higher without four-phonon scattering, and unchanged in the relaxation-time approximation.", "Our own correction for the longest sound waves, which phono3py's mesh samples poorly, gives 12% of the conductivity.", "Tunnelling isn't calculated again for the mean values without four-phonon scattering, with one isotope of each element and in grains, but is held at 0.55 W/(m K).", "By the fitted force constants, the lowest optical mode at Γ is 139 cm⁻¹, moving the atoms mostly perpendicular to c, with 51% of its kinetic energy on O (45% on O2) and 42% on V; and the lowest mode of the waves that double the cell, at Z, is 89 cm⁻¹, moving the atoms mostly perpendicular to c, with 47% of its kinetic energy on O (42% on O2), 31% on V and 22% on P.", "A separate calculation of its harmonic spectrum, by frozen waves, found no imaginary mode at its own wavevectors."]}, "run_times": {"this_property": ["Drawing of randomly displaced supercells: 2 s on 4 vCPUs (AMD EPYC).", "r²SCAN+rVV10 single point, 26 runs: from 11 s (56 atoms, 3 k-points) to 20 s (42 atoms, 2×2×2 k-mesh) on 4 vCPUs (AMD EPYC), summing to 6.5 min.", "r²SCAN+rVV10 single point, 78 runs: from 7 s (56 atoms, 2×2×2 k-mesh) to 31 s (70 atoms, 6 k-points) on 16 vCPUs, summing to 15 min.", "r²SCAN DFPT permittivity and Born charges with their ground state (14 atoms, 128 k-points, further k-points of its own for the field's response): 7 s on 16 vCPUs (AMD EPYC).", "phono3py and FourPhonon, phonon Boltzmann transport with three-phonon scattering and randomly sampled four-phonon processes, after a fit of force constants to given forces (14 atoms, 539 three-phonon q-points): 4.8 min on 16 vCPUs (AMD EPYC).", "Together these used 5.7 vCPU-hours."]}}